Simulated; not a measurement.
{"formula": "Cu3NbS4", "space_group": "P-43m", "property": "relaxed structure and ground state", "method": {"name": "r²SCAN", "program": "dft", "in_general": "The crystal is relaxed with density functional theory in a plane-wave PAW code, using r²SCAN, a meta-GGA functional, with spin. DFT starts from a learned potential's guess (PET-MAD or PET-OMat) where that lies near the starting structure, and from the starting structure too where the guess goes far. A few collinear magnetic orders are tried wherever a moment survives, and the relaxation keeps the starting symmetry unless such an order lowers it. All this is at 0 K, for perfectly ordered crystals, without zero-point energy, spin–orbit coupling, a Hubbard U or long-range dispersion forces."}, "values": {"volume_Å3_per_atom": 20.63, "density_g_per_cm3": 4.14, "formation_energy_eV_per_atom": -0.715, "cohesive_energy_eV_per_atom": 4.46, "band_gap_eV": 1.83, "least_direct_gap_eV": 2.26, "magnetic_order": "none"}, "structure": {"cell": {"a": 5.485}, "sites": [["Cu", "3c", 0, 0.5, 0.5], ["Nb", "1b", 0.5, 0.5, 0.5], ["S", "4e", 0.2568, 0.2568, 0.2568]], "relaxed_in": "r²SCAN", "starting_structure": "a measured one from the Crystallography Open Database", "before_relaxation": {"space_group": "P-43m", "cell": {"a": 5.5}, "sites": [["Cu", "3c", 0, 0.5, 0.5], ["Nb", "1b", 0.5, 0.5, 0.5], ["S", "4e", 0.2574, 0.2574, 0.2574]]}}, "measured": ["Measured at 294 K: a = 5.500 Å (Kars et al., Acta Crystallographica E, 2005; COD 2206580). The relaxed volume is 0.8% smaller. In the measured cell, the relaxed fractional coordinates put every atom within 0.01 Å of its measured place."], "notes_on_the_results": {"notes": ["Relaxed Cu₃NbS₄: space group P-43m, 8 atoms in the primitive cell, 20.63 Å³ per atom, 4.14 g/cm³", "Neighbours: Cu has 4 S at 2.35 Å and 2 Nb at 2.74 Å [CuS₄ tetrahedron]. Nb has 4 S at 2.31 Å and 6 Cu at 2.74 Å [NbS₄ tetrahedron]. S has 1 Nb at 2.31 Å and 3 Cu at 2.35 Å. The shortest Cu–Cu distance is 3.88 Å.", "Formation energy: −0.715 eV per atom, from fcc Cu (space group Fm-3m), bcc Nb (space group Im-3m) and orthorhombic S₈ (space group Fddd).", "Magnetism: no moments survive from a start with parallel spins.", "Band gap (r²SCAN): 1.83 eV, indirect, from R to X. The least direct gap is 2.26 eV, at a point near k = (0.5, 0.5, 0.3). Here k is in the reciprocal axes of the conventional cell."]}, "run_times": {"this_calculation": ["r²SCAN single point, 2 runs (8 atoms): 9 s (256 k-points) and 10 s (54 k-points, spin-polarised) on 4 vCPUs (AMD EPYC).", "r²SCAN relaxation (8 atoms, 54 k-points, 5 steps): 9 s on 4 vCPUs (AMD EPYC).", "r²SCAN single point with band energies, 3 runs (8 atoms, 54 k-points): from 9 s (bands at 36 k-points) to 10 s (bands at 14 k-points) on 4 vCPUs (AMD EPYC), summing to 28 s.", "Together these used 3.7 vCPU-minutes."]}}